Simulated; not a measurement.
{"formula": "In4Sb2S9", "space_group": "P-3c1", "property": "lattice thermal conductivity", "of": {"temperature_K": 300}, "method": {"name": "the phonons' Boltzmann equation with three-phonon, four-phonon and isotope scattering, and wave-like tunnelling between branches, on forces from r²SCAN", "program": "The DFT code, phono3py 4.13 and FourPhonon 1.3, with our own scripts for the force constants", "known_error": "In our test of r²SCAN near 300 K on 7 crystals with such strongly damped phonons, it was typically a factor of 1.4 from the measured value, and mostly too low."}, "notes": ["The crystal is taken as perfectly ordered, and any mixing of its elements on one kind of site, as in a solid solution, would usually lower the conductivity, and greatly if their masses differ widely.", "The conductivity is a mean over directions, for the perfect lattice as it is at 0 K, whether or not that survives to this temperature.", "The force constants were fitted to the forces in 48 randomly displaced supercells, with Born charges found by perturbation theory with r²SCAN.", "The strongest bonds set the cubic forces' share, which says little of a loosely held atom.", "The carriers' medians are weighted by the heat that each mode carries, and that of the free path needn't be the product of the other two. These medians follow whichever modes still carry the heat, so more scattering can raise them.", "Branches are counted from the lowest at each wavevector.", "The phonons' mesh has 147 wavevectors, and a listed mode's share of the heat is that of all its equivalent wavevectors together. The modes nearest Γ also stand for the longer waves that the mesh misses, so their shares, and those of the lowest frequencies, depend on the mesh.", "Tunnelling between branches is in the conductivity, and is left out of the shares of the heat and of the medians.", "An element's sites are numbered in the order in which the structure lists them.", "Wavevectors q are in the reciprocal axes of the conventional cell.", "The values leave out spin–orbit coupling."], "caution": "Some of these results are doubtful; see the notes after them.", "values": {"conductivity_W_per_m_K": 1.2, "conductivity_by_axis_W_per_m_K": {"a": 1.1, "b": 1.1, "c": 1.4}, "isotopically_pure_conductivity_W_per_m_K": 1.2, "conductivity_in_100_nm_grains_W_per_m_K": 1.0, "conductivity_by_axis_within_one_100_nm_grain_W_per_m_K": {"a": 0.97, "b": 0.97, "c": 1.1}, "frequency_below_which_heat_is_carried_in_100_nm_grains_cm-1": {"50%": 41, "90%": 136}, "percent_of_heat_by_the_lowest_three_branches_in_100_nm_grains": 37, "lattice_thermal_diffusivity_mm2_per_s": 0.7, "isochoric_heat_capacity_MJ_per_m3_K": 1.65, "heat_carriers": {"median_free_path_nm": 12, "median_speed_km_per_s": 2.0, "median_lifetime_ps": 5.4, "percent_of_heat_capacity_that_carries_half_the_heat": 0.5}, "frequency_below_which_heat_is_carried_cm-1": {"50%": 32, "90%": 124}, "percent_of_heat_by_frequency_cm-1": {"0 to 20": 16, "20 to 40": 40, "40 to 60": 13, "60 to 80": 9, "80 to 100": 8, "100 to 120": 4, "120 to 140": 3, "140 to 160": 2, "160 to 180": 1, "over 180": 4}, "percent_of_heat_by_branch": {"1": 16, "2": 23, "3": 3, "4": 5, "5": 12, "6": 3, "7 to 90": 38}, "modes_that_carry_the_most_heat": [{"branch": 5, "at": "q = (0, 0, 1/3)", "equivalent_wavevectors": 2, "frequency_cm-1": 29, "speed_km_per_s": 4.7, "lifetime_ps": 24, "percent_of_heat": 11.0}, {"branch": 2, "at": "q = (0, 1/7, 1/3)", "equivalent_wavevectors": 6, "frequency_cm-1": 24, "speed_km_per_s": 2.1, "lifetime_ps": 28, "percent_of_heat": 7.7}, {"branch": 1, "at": "q = (1/7, 0, 0)", "equivalent_wavevectors": 6, "frequency_cm-1": 18, "speed_km_per_s": 2.1, "lifetime_ps": 19, "percent_of_heat": 6.4}, {"branch": 2, "at": "q = (1/7, 0, 0)", "equivalent_wavevectors": 6, "frequency_cm-1": 18, "speed_km_per_s": 2.0, "lifetime_ps": 14, "percent_of_heat": 4.3}, {"branch": 2, "at": "q = (1/7, 0, 1/3)", "equivalent_wavevectors": 6, "frequency_cm-1": 23, "speed_km_per_s": 2.0, "lifetime_ps": 16, "percent_of_heat": 4.3}, {"branch": 1, "at": "q = (0, 1/7, 1/3)", "equivalent_wavevectors": 6, "frequency_cm-1": 22, "speed_km_per_s": 1.8, "lifetime_ps": 14, "percent_of_heat": 3.0}, {"branch": 6, "at": "q = (1/7, 0, 0)", "equivalent_wavevectors": 6, "frequency_cm-1": 41, "speed_km_per_s": 2.9, "lifetime_ps": 4.4, "percent_of_heat": 2.9}, {"branch": 2, "at": "q = (0, 0, 1/3)", "equivalent_wavevectors": 2, "frequency_cm-1": 14, "speed_km_per_s": 2.2, "lifetime_ps": 26, "percent_of_heat": 2.6}], "heat_capacity_weighted_anharmonic_linewidth_percent_of_frequency": 7.4, "cubic_forces_at_classical_thermal_displacements_percent_of_harmonic": 20, "four_phonon_percent_of_heat_carrying_phonons_scattering": 12, "tunnelling_percent_of_conductivity": 47}, "structure": {"cell": {"a": 6.696, "c": 18.136}, "sites": [["In", "4d", "1/3", "2/3", 0.0211], ["In", "4d", "1/3", "2/3", 0.3164], ["Sb", "4c", 0, 0, 0.1485], ["S", "6f", 0.3167, 0, 0.25], ["S", "12g", 0.035, 0.3739, 0.919]], "relaxed_in": "r²SCAN", "starting_structure": "a calculated one from the Alexandria database"}, "ground_state": {"method": "r²SCAN", "program": "dft", "energy_above_hull_meV_per_atom": 82, "magnetic_order": "none"}, "notes_on_the_results": {"notes": ["The conductivity would be 8% higher without four-phonon scattering, and unchanged in the relaxation-time approximation.", "Our own correction for the longest sound waves, which phono3py's mesh samples poorly, gives 10% of the conductivity.", "The grains' walls are taken to scatter every phonon. The conductivity in grains includes 0.54 W/(m K) of tunnelling, which was calculated again with the walls' scattering added to the modes' widths. The values by axis within one grain include tunnelling.", "Tunnelling isn't calculated again for the mean values without four-phonon scattering and with one isotope of each element, but is held at 0.54 W/(m K).", "By the fitted force constants, the lowest optical mode at Γ is 35 cm⁻¹, moving the atoms mostly perpendicular to c, with 40% of its kinetic energy on In (35% on In1), 39% on Sb and 21% on S (21% on S2); and the lowest mode of the waves that double the cell, at A, is 21 cm⁻¹, moving the atoms mostly perpendicular to c, with 47% of its kinetic energy on In (24% on In2 and 23% on In1), 27% on S (18% on S2) and 26% on Sb. Under 40 cm⁻¹ the fit can be off by tens of cm⁻¹, and can hide a weak instability. A mode can be low because its atoms are heavy, so these shares needn't show which atom is held most loosely.", "At 300 K its phonons are strongly damped. Heat then also shifts their frequencies, which is left out, and can change the value by a third or more.", "A separate calculation of its harmonic spectrum, by frozen waves, found no imaginary mode at its own wavevectors.", "The remaining notes are on the crystal's structure and ground state.", "Without spin–orbit coupling, a narrow gap in r²SCAN of a compound of Sb, Te, Hg or Tl can be too wide as well as too narrow."]}, "run_times": {"this_property": ["Drawing of randomly displaced supercells: 2 s on 4 vCPUs (Intel Xeon).", "r²SCAN single point, 52 runs: from 11 s (90 atoms, 3 k-points) to 87 s (150 atoms, 2×2×2 k-mesh) on 16 vCPUs (AMD EPYC), summing to 24 min.", "r²SCAN DFPT permittivity and Born charges with their ground state (30 atoms, 50 k-points, further k-points of its own for the field's response): 1.9 min on 16 vCPUs (AMD EPYC).", "phono3py and FourPhonon, phonon Boltzmann transport with three-phonon scattering and randomly sampled four-phonon processes, after a fit of force constants to given forces (30 atoms, 147 three-phonon q-points): 5.7 min on 16 vCPUs (Intel Xeon).", "Together these used 8.4 vCPU-hours."]}}